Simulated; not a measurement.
{"formula": "Ti4CoGe", "space_group": "P4/mcc", "property": "optical response and colour of a metal", "method": {"name": "r²SCAN", "program": "dft", "known_error": "In our tests on 21 metals, its reflectance near 633 nm missed the measured one by 4 percentage points in the median, but by 19 to 28 in copper, TiN and AuAl₂, and in an earlier test by 38 in VN."}, "notes": ["The spectrum is that of independent particles, without local fields or spin–orbit coupling. The free electrons' damping isn't calculated, but taken as 0.1 eV. The transitions between bands are smeared by 0.1 eV, and their lifetimes, which would smooth peaks and dips, are left out.", "A reflectance is a flat surface's at normal incidence, and the colour is that of its mirror reflection in daylight. They and ε are means over polarisations. The film is free-standing and has that mean ε, and the sunlight is AM1.5G. The sphere is far smaller than the wavelength, and a value for a range is a mean over photon energy. The dip is the lowest clear local minimum from 390 to 750 nm, and its place is only rough.", "These are the figures of the magnetic order that is given, and can change much with that order. The plasma energy and colour can be far off if the moments are false.", "The lowest plasmon is taken as the first energy at which ε₁ rises through zero with an ε₂ under 2, or under 5 if that zero is sharp. The strongest peak of energy loss can lie far higher. Over 8 eV ε₁ often grazes zero, so the plasmon can be many eV wide, and another zero could have counted. Its energy hasn't been tested against measurement.", "The remaining notes are on the crystal's structure and ground state.", "r²SCAN puts the magnetic metals Cr, Fe and Co too low in energy beside many of their compounds, so one that has been made can seem unstable, most of all where that element is among its competing phases."], "caution": "The crystal's structure or ground state is in some doubt; see the notes after the results.", "structure": {"cell": {"a": 6.053, "c": 5.114}, "sites": [["Ti", "8m", 0.1496, 0.326, 0], ["Co", "2a", 0, 0, 0.25], ["Ge", "2c", 0.5, 0.5, 0.25]], "relaxed_in": "r²SCAN", "starting_structure": "a calculated one from the Alexandria database"}, "values": {"unscreened_plasma_energy_of_free_electrons_eV": 2.08, "least_unscreened_plasma_energy_over_polarisations_eV": 1.97, "polarisation_of_plasmon_and_onset": "none, as they are those of the mean ε", "lowest_plasmon_eV": 17.41, "interband_onset_eV": null, "reflectance_percent": {"450 nm": 51, "550 nm": 50, "633 nm": 51, "650 nm": 52}, "permittivity_at_633_nm": {"ε1": 3.8, "ε2": 20}, "dip_in_reflectance": {"wavelength_nm": 490, "reflectance_percent": 49}, "interband_ε2": {"0.5 eV": 77, "0.75 eV": 49, "1 eV": 33, "1.25 eV": 31, "1.5 eV": 23, "2 eV": 20, "3 eV": 20, "5 eV": 9.8}, "colour_CIELAB": {"L*": 76, "a*": 1, "b*": 0, "C*": 1}, "sunlight_absorbed_by_an_opaque_piece_percent": 44, "daylight_through_a_10_nm_film_percent": 23, "width_of_hyperbolic_range_eV": 0.0, "absorption_of_a_small_sphere_in_water_um2_per_um3": {"400 to 700 nm": 12, "700 to 1350 nm": 5.0}, "mean_interband_ε2_from_800_to_2500_nm": 40}, "ground_state": {"method": "r²SCAN", "program": "dft", "energy_above_hull_meV_per_atom": 105, "magnetic_order": "antiferromagnetic"}, "notes_on_the_results": {"notes": ["The free electrons' plasma energy is 2.08 eV (2.1 across c and 2.0 along c). The mean ε₁ first rises through zero at 0.21 eV, but with an ε₂ of 167 that is too damped to count as a plasmon. The lowest zero that is sharp, or has little loss, is the plasmon at 17.41 eV.", "The mean ε₂ of the transitions between bands is already over 1 at 0.3 eV, the lowest energy that is looked at, so no onset is given. A clear window, in which it stays under 1 just above the plasmon, is looked for only where the plasmon lies under 5 eV.", "At 633 nm, depending on the polarisation, it reflects 49% across c and 56% along c, a contrast of 7 points.", "The absorption of a small sphere of it in water has no strong, clear peak between 0.5 and 5 eV, but rises to 55 μm² per μm³ by 5 eV. The sphere's plasmon needs ε₁ near −3.5 and a small ε₂.", "From 0.37 eV to 0.99 eV, ε₁ is negative for one polarisation and positive for another, and that is the widest of several such stretches. But to count as hyperbolic it has to be larger in size than ε₂ in both, and no such range is 0.05 eV wide. Within that stretch it comes nearest at 0.40 eV, where ε is 8.8 + 84i across c and −16 + 146i along c.", "The remaining notes are on the crystal's structure and ground state.", "Only some starts reach its moments, and DFT often gives such a metal moments that the real one lacks, so this one's may not be real."]}, "run_times": {"this_property": ["r²SCAN single point with independent-particle optics (12 atoms, 448 k-points, 112-point k-mesh for the optics, 188 bands, k·p interpolation between the k-points, spin-polarised): 81 s on 16 vCPUs (Intel Xeon)."]}}